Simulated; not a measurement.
{"formula": "SiC", "crystal": "4H-SiC", "space_group": "P6_3mc", "property": "how much a point defect lowers the lattice thermal conductivity", "of": {"defect": "Mo between the atoms", "charge": 0, "unpaired_electrons": 0, "masses_amu": {"Mo": 96.0}, "1e20_per_cm3_as_percent_of_the_atoms": 0.1}, "series": ["Defects between the atoms in 4H-SiC, at a charge of 0, as scatterers of heat", "Mo between the atoms in 4H-SiC, at each charge, as a scatterer of heat", "Mo between the atoms in different crystals, at a charge of 0, as a scatterer of heat"], "method": {"programs": "VASP 6.6.1 for the forces, phono3py 4.13 for three-phonon scattering and the Boltzmann equation, FourPhonon 1.3 for four-phonon scattering, and our own scripts for the sum over the three lowest branches, isotope scattering (by Tamura's formula), relaxations, force constants and T-matrix", "steps": ["The defect's spin and starting structure were taken from a separate search of ours in VASP, among several structures. By that search's energies in r²SCAN, set against HSE06's band edges, this is its stable charge for Fermi levels from 1.98 to 3.14 eV above the valence-band top, in a gap of 3.14 eV.", "It was relaxed in r²SCAN in supercells of 72 and 256 sites, and from r²SCAN's structure in HSE06 and in PBEsol in 72, each at that method's own lattice constants. Since one k-point can distort a defect in the small supercell, r²SCAN relaxed it there with 3 symmetric ones, and the force that one alone then leaves was taken out of the other two methods' relaxations. Its distances and stretching constants are given for the large supercell in r²SCAN, and for the small one in the other two.", "In each of those, force constants were calculated for the guest and its first neighbours, and for any far-moved or spin-bearing atoms and their neighbours, by moves of ±0.02 Å, with symmetry used for equivalent atoms. HSE06 and PBEsol take the change from the small supercell to the large one from r²SCAN. Further out, to about 8 Å, the change in the force constants comes from the defect's strain and the pure crystal's third-order constants.", "Each phonon's rate of scattering is the T-matrix's, which holds to all orders for one defect in an endless crystal (after Mingo and others, 2010). It's averaged over the defect's orientations, multiplied by the concentration, and added to the phonon's other rates. A rate that is given for a frequency is a weighted mean over the phonons within about 12% of it, each scaled to it as the fourth power (or within about 20% and as the square, for the pure crystal's). So near a sharp resonance it can be far from the rate at that very frequency. Mass and bonds interfere, so their separate parts don't add up to the whole. A resonance here is a frequency at which one scattering channel's phase shift rises through an odd multiple of π/2, where that channel scatters as strongly as it can. It may be sharp or very broad, and is counted only if the shift goes on by at least 0.1π before it falls back. The shifts are found with the crystal's spectrum smoothed over about 0.2% of its highest frequency, so a resonance that needs a sharper feature of that spectrum, such as a flat band's edge, isn't counted. In 200 tests on coarser grids of frequencies and wavevectors, 96% gave the same result within 3%. In the others the lowest resonance moved by up to 60%, or was found on only one grid.", "The pure crystal was relaxed in each method, at 0 K and with no thermal expansion. HSE06's was relaxed in r²SCAN with the hybrid's change in the forces and stress added, as found in a supercell of 72 atoms.", "Its harmonic force constants come from moving each atom by ±0.02 Å, in r²SCAN in a supercell of 256 atoms. HSE06's and PBEsol's are those, plus the method's own difference from r²SCAN in 72 atoms. Each supercell has one k-point, away from Γ, and a cutoff of 420 eV. The dipoles' long-range part has VASP's Born charges in PBEsol, and the electronic permittivity in r²SCAN from our DFT code. It's multiplied by 1.02 in HSE06 and 0.92 in PBEsol, as fitted to their distant force constants.", "Its third- and fourth-order constants were fitted to the forces in small, randomly shaken supercells, in r²SCAN and in PBEsol. HSE06 has no fit of its own. It takes r²SCAN's, with the third order multiplied by 1.03, the ratio of the two methods' cubic forces in one shaken supercell.", "The conductivity is the lattice's alone, with three-phonon, four-phonon and natural isotope scattering, and is a mean over directions unless one is named. Relaxation times were summed over a mesh of 3,703 wavevectors, except in the three lowest branches, which our own script summed over 6,000 distinct ones that crowd towards Γ. There the three- and four-phonon rates are interpolated, with the three-phonon ones near Γ calculated on meshes two and four times as fine. For longer waves than were calculated, both are taken to fall as the square of the frequency. What the full solution of the Boltzmann equation adds to the relaxation times' result was taken from a mesh of 1,125 wavevectors, and the tunnelling between branches was added."], "known_error": "This method missed our pass mark against measurements at 300 K. For 11 impurities that give few free carriers, r²SCAN's added thermal resistivity is typically off by a factor of 1.6, either way, where the mark was 1.5. The worst three are off by 2.5 to 3, and the conductivity itself typically by 22%. Of 21 pairs of their samples that differ clearly, 15 are in the right order. A twelfth impurity gave no result. No interstitial is in that check. The change in the force constants is cut off beyond the nearest atoms, in every method alike. Against r²SCAN's own forces for a frozen sound wave, on ten dopants, that put the bonds' part of the scattering off by about 10% in the middle of the acoustic band, and by a typical factor of 1.5 (2.7 at worst) at the lowest frequencies tested, either way. Against published calculations of 12 defects, r²SCAN's added resistivity is within 40% for nine. For three shallow dopants it's about two to four times smaller than theirs, which we haven't explained."}, "results": {"r²SCAN": {"mean_conductivity_at_300_K_W_per_m_K": {"pure": 412, "1e17 per cm³": 410, "1e18 per cm³": 392, "1e19 per cm³": 295, "1e20 per cm³": 132, "1e21 per cm³": 40.9}, "defects_per_cm3_that_lower_it_by": {"a tenth": 2.3e+18, "half": 3.3e+19}, "with_1e20_defects_per_cm3": {"fall_at_300_K_percent": 68, "added_thermal_resistivity_at_300_K_m_K_per_kW": 5.1, "conductivity_at_300_K_with_part_of_the_scattering_W_per_m_K": {"the change of the bonds alone, as if the guest had no mass": 216}, "other_conductivities_W_per_m_K": {"across c, at 300 K": {"pure": 438, "with_defects": 134}, "along c, at 300 K": {"pure": 360, "with_defects": 129}, "at 200 K": {"pure": 898, "with_defects": 206}, "at 400 K": {"pure": 260, "with_defects": 101}, "at 600 K": {"pure": 150, "with_defects": 72.9}, "with boundaries that limit free paths to 20 nm, at 300 K": {"pure": 32.1, "with_defects": 20.3}, "with boundaries that limit free paths to 100 nm, at 300 K": {"pure": 93.8, "with_defects": 37.5}, "with boundaries that limit free paths to 1000 nm, at 300 K": {"pure": 233, "with_defects": 63.4}}, "below_which_half_of_the_heat_is_carried_by_relaxation_times_at_300_K": {"frequency_THz": {"pure": 5.1}, "free_path_nm": {"pure": 700}}, "mean_scattering_rates_of_phonons_at_300_K_per_ns": {"2 THz": {"by_the_defects": 1.1, "by_their_bonds_alone": 0.18, "in_the_pure_crystal": 1.9}, "3 THz": {"by_the_defects": 7.0, "by_their_bonds_alone": 1.0, "in_the_pure_crystal": 6.6}, "4 THz": {"by_the_defects": 30, "by_their_bonds_alone": 3.7, "in_the_pure_crystal": 6.6}, "6 THz": {"by_the_defects": 260, "by_their_bonds_alone": 41, "in_the_pure_crystal": 22}, "8 THz": {"by_the_defects": 220, "by_their_bonds_alone": 160, "in_the_pure_crystal": 30}, "12 THz": {"by_the_defects": 190, "by_their_bonds_alone": 190, "in_the_pure_crystal": 100}}}, "lowest_resonance": {"frequency_THz": 6.0}, "the_guest's_neighbours": [{"to": "3 Si", "distance_Å": 2.2, "stretching_constant_eV_per_Å2": 17.5}, {"to": "3 C", "distance_Å": 2.21, "stretching_constant_eV_per_Å2": 14.1}, {"to": "3 C", "distance_Å": 2.32, "stretching_constant_eV_per_Å2": 6.7}, {"to": "3 Si", "distance_Å": 2.48, "stretching_constant_eV_per_Å2": 4.0}], "principal_stiffnesses_against_moving_that_atom_alone_eV_per_Å2": {"Mo": [25.4, 49.5, 49.5]}}, "HSE06": {"mean_conductivity_at_300_K_W_per_m_K": {"pure": 454, "1e17 per cm³": 451, "1e18 per cm³": 431, "1e19 per cm³": 320, "1e20 per cm³": 141, "1e21 per cm³": 43.0}, "defects_per_cm3_that_lower_it_by": {"a tenth": 2.2e+18, "half": 3.1e+19}, "with_1e20_defects_per_cm3": {"fall_at_300_K_percent": 69, "added_thermal_resistivity_at_300_K_m_K_per_kW": 4.9, "conductivity_at_300_K_with_part_of_the_scattering_W_per_m_K": {"the change of the bonds alone, as if the guest had no mass": 243}, "other_conductivities_W_per_m_K": {"across c, at 300 K": {"pure": 482, "with_defects": 143}, "along c, at 300 K": {"pure": 396, "with_defects": 136}, "at 200 K": {"pure": 973, "with_defects": 215}, "at 400 K": {"pure": 287, "with_defects": 108}, "at 600 K": {"pure": 165, "with_defects": 78.4}, "with boundaries that limit free paths to 20 nm, at 300 K": {"pure": 33.0, "with_defects": 21.1}, "with boundaries that limit free paths to 100 nm, at 300 K": {"pure": 98.2, "with_defects": 39.3}, "with boundaries that limit free paths to 1000 nm, at 300 K": {"pure": 251, "with_defects": 66.9}}, "below_which_half_of_the_heat_is_carried_by_relaxation_times_at_300_K": {"frequency_THz": {"pure": 5.1}, "free_path_nm": {"pure": 820}}, "mean_scattering_rates_of_phonons_at_300_K_per_ns": {"2 THz": {"by_the_defects": 1.1, "by_their_bonds_alone": 0.16, "in_the_pure_crystal": 1.8}, "3 THz": {"by_the_defects": 6.7, "by_their_bonds_alone": 0.86, "in_the_pure_crystal": 6.0}, "4 THz": {"by_the_defects": 28, "by_their_bonds_alone": 3.0, "in_the_pure_crystal": 5.9}, "6 THz": {"by_the_defects": 230, "by_their_bonds_alone": 29, "in_the_pure_crystal": 20}, "8 THz": {"by_the_defects": 230, "by_their_bonds_alone": 150, "in_the_pure_crystal": 30}, "12 THz": {"by_the_defects": 180, "by_their_bonds_alone": 190, "in_the_pure_crystal": 91}}}, "lowest_resonance": {"frequency_THz": 6.3}, "the_guest's_neighbours": [{"to": "3 Si", "distance_Å": 2.18, "stretching_constant_eV_per_Å2": 18.4}, {"to": "3 C", "distance_Å": 2.19, "stretching_constant_eV_per_Å2": 15.0}, {"to": "3 C", "distance_Å": 2.3, "stretching_constant_eV_per_Å2": 7.6}, {"to": "3 Si", "distance_Å": 2.48, "stretching_constant_eV_per_Å2": 3.7}], "principal_stiffnesses_against_moving_that_atom_alone_eV_per_Å2": {"Mo": [27.4, 50.6, 50.6]}}, "PBEsol": {"mean_conductivity_at_300_K_W_per_m_K": {"pure": 415, "1e17 per cm³": 413, "1e18 per cm³": 395, "1e19 per cm³": 298, "1e20 per cm³": 132, "1e21 per cm³": 41.0}, "defects_per_cm3_that_lower_it_by": {"a tenth": 2.4e+18, "half": 3.3e+19}, "with_1e20_defects_per_cm3": {"fall_at_300_K_percent": 68, "added_thermal_resistivity_at_300_K_m_K_per_kW": 5.2, "conductivity_at_300_K_with_part_of_the_scattering_W_per_m_K": {"the change of the bonds alone, as if the guest had no mass": 231}, "other_conductivities_W_per_m_K": {"across c, at 300 K": {"pure": 440, "with_defects": 134}, "along c, at 300 K": {"pure": 363, "with_defects": 128}, "at 200 K": {"pure": 888, "with_defects": 202}, "at 400 K": {"pure": 262, "with_defects": 102}, "at 600 K": {"pure": 151, "with_defects": 73.5}, "with boundaries that limit free paths to 20 nm, at 300 K": {"pure": 31.6, "with_defects": 20.3}, "with boundaries that limit free paths to 100 nm, at 300 K": {"pure": 92.0, "with_defects": 38.1}, "with boundaries that limit free paths to 1000 nm, at 300 K": {"pure": 230, "with_defects": 64.9}}, "below_which_half_of_the_heat_is_carried_by_relaxation_times_at_300_K": {"frequency_THz": {"pure": 4.9}, "free_path_nm": {"pure": 850}}, "mean_scattering_rates_of_phonons_at_300_K_per_ns": {"2 THz": {"by_the_defects": 1.2, "by_their_bonds_alone": 0.15, "in_the_pure_crystal": 2.2}, "3 THz": {"by_the_defects": 7.5, "by_their_bonds_alone": 0.81, "in_the_pure_crystal": 6.0}, "4 THz": {"by_the_defects": 31, "by_their_bonds_alone": 3.0, "in_the_pure_crystal": 5.8}, "6 THz": {"by_the_defects": 230, "by_their_bonds_alone": 53, "in_the_pure_crystal": 23}, "8 THz": {"by_the_defects": 200, "by_their_bonds_alone": 150, "in_the_pure_crystal": 35}, "12 THz": {"by_the_defects": 180, "by_their_bonds_alone": 180, "in_the_pure_crystal": 100}}}, "lowest_resonance": {"frequency_THz": 6.3}, "the_guest's_neighbours": [{"to": "3 C", "distance_Å": 2.19, "stretching_constant_eV_per_Å2": 13.8}, {"to": "3 Si", "distance_Å": 2.2, "stretching_constant_eV_per_Å2": 17.3}, {"to": "3 C", "distance_Å": 2.3, "stretching_constant_eV_per_Å2": 6.3}, {"to": "3 Si", "distance_Å": 2.47, "stretching_constant_eV_per_Å2": 4.3}], "principal_stiffnesses_against_moving_that_atom_alone_eV_per_Å2": {"Mo": [25.2, 47.2, 47.2]}}}, "agreement": "At 300 K, 1e20 of these defects per cm³ lower the mean conductivity by 68% in r²SCAN, 69% in HSE06 and 68% in PBEsol. So the methods agree closely on the added resistivity, whose largest value is 1.05 times the smallest. The lowest resonance is at 6.0 THz in r²SCAN, 6.3 THz in HSE06 and 6.3 THz in PBEsol.", "structure": {"host": {"cell_in_Å": {"r²SCAN": {"a": 3.076, "c": 10.071}, "HSE06": {"a": 3.069, "c": 10.048}, "PBEsol": {"a": 3.079, "c": 10.08}}, "sites_in_r²SCAN": [["Si", "2a", 0.0, 0.0, 0.0], ["Si", "2b", 0.3333, 0.6667, 0.25], ["C", "2a", 0.0, 0.0, 0.1874], ["C", "2b", 0.3333, 0.6667, 0.4381]], "starting_structure": "a calculated one from the Alexandria database"}, "the_guest's_place_in_r²SCAN_as_fractions_of_the_cell": [0.668, 0.334, 0.334], "nearby_atoms_in_r²SCAN_in_Å_from_the_guest_with_x_along_a_and_y_in_the_plane_of_a_and_b": [["Mo", 0.0, 0.0, 0.0], ["Si", -1.75, 1.01, -0.87], ["Si", 0.0, -2.02, -0.87], ["Si", 1.75, 1.01, -0.88], ["C", -1.67, 0.96, 1.08], ["C", 0.0, -1.93, 1.08], ["C", 1.67, 0.96, 1.08], ["C", -1.57, -0.91, -1.45], ["C", 1.57, -0.91, -1.45], ["C", 0.0, 1.81, -1.45], ["Si", 1.56, -0.9, 1.7], ["Si", 0.0, 1.8, 1.7], ["Si", -1.56, -0.9, 1.7]]}, "notes": {"on all the methods": ["These values are for this defect alone, spread at random, with no clusters or precipitates. The higher concentrations may be far more than the crystal can dissolve.", "Spin–orbit coupling is left out.", "In r²SCAN, the added resistivity at 1e20 per cm³ changes by 4% without the finest mesh of wavevectors, by relaxation times.", "In the small supercell, one k-point leaves a force of up to 0.26 eV/Å in r²SCAN on the structure that was relaxed with several. So the defect feels its periodic images strongly there, and the other methods' differences from r²SCAN are less sure.", "The pure crystal's own force constants and scattering rates were calculated once beforehand, in 392 core-hours, which the runs below leave out."], "on PBEsol": ["Force constants that should be equal differ from their mean by up to 0.75 eV/Å², or 3% of a host atom's stiffness, so they are rough."]}, "run_times": ["r²SCAN relaxation in VASP, 2 runs (73 to 257 atoms): 400 to 1,470 s each on 32 vCPUs (AMD EPYC).", "r²SCAN relaxation in VASP (73 atoms): 66 s on 16 vCPUs (AMD EPYC).", "r²SCAN force constants in VASP (73 atoms): 816 s on 16 vCPUs (Intel Xeon).", "the change in the force constants, and the supercell's stability, 4 runs: 1 to 2 s each on 4 vCPUs (AMD EPYC, Intel Xeon).", "r²SCAN force constants in VASP, 5 runs (257 atoms): 1,555 to 4,904 s each on 32 vCPUs (AMD EPYC, Intel Xeon).", "the T-matrix, and the Boltzmann equation in phono3py, 3 runs: 224 to 354 s each on 16 vCPUs (AMD EPYC, Intel Xeon).", "the scattering's phase shifts, for any resonances, 3 runs: 48 to 84 s each on 16 vCPUs (AMD EPYC).", "HSE06 relaxation in VASP (73 atoms): 582 s on 16 vCPUs (Intel Xeon).", "HSE06 force constants in VASP (73 atoms): 2,652 s on 16 vCPUs (AMD EPYC).", "PBEsol relaxation in VASP (73 atoms): 110 s on 16 vCPUs (AMD EPYC).", "PBEsol force constants in VASP (73 atoms): 524 s on 16 vCPUs (Intel Xeon)."]}